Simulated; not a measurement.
{"formula": "CoPdAs", "space_group": "P4/nmm", "property": "relaxed structure and formation energy", "method": {"name": "r²SCAN", "program": "dft", "known_error": "On compounds other than oxides and halides in our tests, it missed measured formation enthalpies by 0.06 eV per atom and volumes by 1.6% on average. Its competing phases and elements may have used any of our builds. Put on one zero, their energies agreed within 0.13 meV per atom in nine of ten, but about one magnetic run in fifty ended in another state."}, "notes": ["A learned potential took the relaxation's first steps, and DFT finished it. No distortion of lower symmetry was looked for, except any that an order of spins or orbitals brings, so the crystal may be unstable against one.", "The hull is built from a list of measured and predicted phases of these elements, in the same method. Most of those were relaxed by a learned potential and then loosely by DFT, which in a few left the potential's cell as it was.", "In our tests the cohesive energies of 22 transition metals missed by 0.4 eV per atom on average, and a compound carries its elements' errors in proportion.", "The states at the Fermi level are averaged over about 0.1 eV.", "r²SCAN puts the magnetic metals Cr, Fe and Co too low in energy beside many of their compounds, so one that has been made can seem unstable, most of all where that element is among its competing phases. In our tests, the formation energies of CoSb, Co₂P, Zr₂Co, HfCo₂, FeGe, FeSi and Cr₃Si lay about 0.1 to 0.2 eV per atom above measured ones, but those of Pt's alloys with Cr or Fe (CrPt₃, FePt, FePt₃ and Fe₃Pt) lay about as far below."], "caution": "Some of these results are doubtful; see the notes after them.", "values": {"formation_energy_eV_per_atom": -0.279, "energy_above_hull_meV_per_atom": 0, "cohesive_energy_eV_per_atom": 4.18, "band_gap_eV": 0.0, "states_at_fermi_level_per_eV_per_atom": 0.19, "unenhanced_sommerfeld_coefficient_mJ_per_K2_per_mol_of_atoms": 0.44, "density_g_per_cm3": 9.71, "volume_Å3_per_atom": 13.7, "magnetic_order": "none", "dimensions_of_bonding": 3, "is_polar": false, "nearest_neighbours_Å": {"Co–As": 2.3, "Pd–As": 2.45}, "neighbours": {"Co": "4 As at 2.30 Å, 4 Co at 2.60 Å and 4 Pd at 2.89 Å [CoAs₄ tetrahedron]", "Pd": "5 As (1 at 2.45 and 4 at 2.74 Å), 4 Co at 2.89 Å and 4 Pd at 3.06 Å", "As": "4 Co at 2.30 Å and 5 Pd (1 at 2.45 and 4 at 2.74 Å)"}, "lowest_mixture_of_other_formulas": [{"formula": "Pd5As2", "space_group": "P6_3", "share_of_atoms": 0.467, "formation_energy_eV_per_atom": -0.376, "structure_is_by_analogy": true}, {"formula": "CoAs2", "space_group": "P2_1/c", "share_of_atoms": 0.3, "formation_energy_eV_per_atom": -0.277, "structure_is_from": "the Materials Project"}, {"formula": "Co", "share_of_atoms": 0.233}], "energy_above_that_mixture_meV_per_atom": -20}, "structure": {"origin_choice": 2, "cell": {"a": 3.682, "c": 6.063}, "sites": [["Co", "2a", 0.75, 0.25, 0], ["Pd", "2c", 0.25, 0.25, 0.3675], ["As", "2c", 0.25, 0.25, 0.7713]], "relaxed_in": "r²SCAN", "before_relaxation": {"source": "a calculated one from the Open Quantum Materials Database", "space_group": "P4/nmm", "origin_choice": 2, "cell": {"a": 3.707, "c": 6.109}, "sites": [["Co", "2a", 0.75, 0.25, 0], ["Pd", "2c", 0.25, 0.25, 0.3651], ["As", "2c", 0.25, 0.25, 0.7693]]}}, "notes_on_the_results": {"notes": ["Through its 4 As, Co shares edges with 4 Co and 4 Pd, and corners with 4 Co (Co–As–Co 106°) and 12 Pd. Through its 5 As, Pd shares edges with 4 Co and 8 Pd, and corners with 12 Co and 4 Pd (Pd–As–Pd 144°).", "The formation energy is relative to ferromagnetic fcc Co (lower in r²SCAN than its usual form), fcc Pd (ferromagnetic in r²SCAN, unlike the real metal; the moments lower that metal by about 10 meV per Pd atom) and black As (not its usual form).", "Learned potentials relaxed some other structures of this formula and put them higher, and DFT didn't calculate them, so one may still be lower. Of those with another symmetry than this one, the nearest is in space group P-62m, and is estimated to lie about 75 meV per atom higher.", "The relaxed crystal is itself among the listed phases, one built by analogy with a form of CoPdP.", "No lower state came from starting with parallel or opposed spins.", "Its electrons could fill whole bands, but these overlap the next by at least 0.95 eV."]}, "run_times": {"relaxation_and_ground_state": ["The learned potential PET-OMat, first guess at the structure, which DFT may not use (6 atoms): 8 s on 4 vCPUs (Intel Xeon).", "r²SCAN single point, 12 runs: from 4 s (6 atoms, 384 k-points, light settings) to 34 s (12 atoms, 192 k-points, spin-polarised, light settings) on 4 vCPUs (AMD EPYC), summing to 3.3 min.", "r²SCAN relaxation (6 atoms, 432 k-points, 6 steps): 16 s on 4 vCPUs (AMD EPYC).", "r²SCAN single point with band energies (6 atoms, 512 k-points, bands at 260 k-points): 16 s on 4 vCPUs (AMD EPYC).", "Together these used 16 vCPU-minutes."]}}